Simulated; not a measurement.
{"formula": "Ag2Al3", "space_group": "P-1", "property": "optical response and colour of a metal", "method": {"name": "r²SCAN", "program": "dft", "known_error": "In our tests on 21 metals, its reflectance near 633 nm missed the measured one by 4 percentage points in the median, but by 19 to 28 in copper, TiN and AuAl₂, and in an earlier test by 38 in VN."}, "notes": ["The spectrum is that of independent particles, without local fields or spin–orbit coupling. The free electrons' damping isn't calculated, but taken as 0.1 eV. The transitions between bands are smeared by 0.1 eV, and their lifetimes, which would smooth peaks and dips, are left out.", "A reflectance is a flat surface's at normal incidence, and the colour is that of its mirror reflection in daylight. They and ε are means over polarisations. The film is free-standing and has that mean ε, and the sunlight is AM1.5G. The sphere is far smaller than the wavelength, and a value for a range is a mean over photon energy.", "r²SCAN puts the filled d bands of Ag too high, so any transitions from them begin too low, in a true metal by some tenths of an eV.", "The lowest plasmon is taken as the first energy at which ε₁ rises through zero with an ε₂ under 2, or under 5 if that zero is sharp. The strongest peak of energy loss can lie far higher. Over 8 eV ε₁ often grazes zero, so the plasmon can be many eV wide, and another zero could have counted. Its energy hasn't been tested against measurement."], "values": {"unscreened_plasma_energy_of_free_electrons_eV": 7.44, "least_unscreened_plasma_energy_over_polarisations_eV": 7.05, "polarisation_of_plasmon_and_onset": "in the direction in which the crystal conducts best", "lowest_plasmon_eV": 14.76, "interband_onset_eV": null, "reflectance_percent": {"450 nm": 73, "550 nm": 77, "633 nm": 80, "650 nm": 81}, "permittivity_at_633_nm": {"ε1": -26, "ε2": 20}, "interband_ε2": {"0.5 eV": 152, "0.75 eV": 78, "1 eV": 56, "1.25 eV": 37, "1.5 eV": 27, "2 eV": 18, "3 eV": 12, "5 eV": 2.8}, "plasmonic_quality_−ε1/ε2_at_633_nm": 1.3, "colour_CIELAB": {"L*": 91, "a*": 1, "b*": 3, "C*": 3}, "sunlight_absorbed_by_an_opaque_piece_percent": 18, "daylight_through_a_10_nm_film_percent": 18, "width_of_hyperbolic_range_eV": 0.0, "absorption_of_a_small_sphere_in_water_um2_per_um3": {"400 to 700 nm": 9.8, "700 to 1350 nm": 1.7}, "mean_interband_ε2_from_800_to_2500_nm": 62}, "structure": {"cell": {"a": 4.955, "b": 4.975, "c": 7.485, "alpha": 71.72, "beta": 69.94, "gamma": 80.19}, "sites": [["Ag", "2i", 0.1549, 0.2538, 0.4469], ["Ag", "2i", 0.2468, 0.7504, 0.7597], ["Al", "2i", 0.0433, 0.7494, 0.1535], ["Al", "2i", 0.3562, 0.2453, 0.0487], ["Al", "2i", 0.4423, 0.7475, 0.3526]], "relaxed_in": "r²SCAN", "starting_structure": "a calculated one from the Alexandria database"}, "ground_state": {"method": "r²SCAN", "program": "dft", "energy_above_hull_meV_per_atom": 54, "magnetic_order": "none"}, "notes_on_the_results": {"notes": ["The free electrons' plasma energy is 7.44 eV (8.1 at 9° from c, 7.1 nearly perpendicular to the ac plane and 7.0 nearly perpendicular to the bc plane). The plasmon is given for light polarised in the direction in which the crystal conducts best. With the transitions between bands, the lowest plasmon lies at 14.76 eV, where that polarisation's ε₁ rises through zero and ε₂, with the free electrons' part, is 0.76.", "For light polarised in the direction in which the crystal conducts best, the ε₂ of the transitions between bands is already over 1 at 0.3 eV, the lowest energy that is looked at, so no onset is given. A clear window, in which it stays under 1 just above the plasmon, is looked for only where the plasmon lies under 5 eV.", "At 633 nm, depending on the polarisation, the reflectance runs from 78 to 82%, a contrast of 4 points.", "The absorption of a small sphere of it in water has no strong, clear peak between 0.5 and 5 eV, but rises to 154 μm² per μm³ by 5 eV. The sphere's plasmon needs ε₁ near −3.5 and a small ε₂.", "The remaining notes are on the crystal's structure and ground state.", "Another structure of this formula, one from Alexandria in space group Immm, lies 31 meV per atom below the crystal."]}, "run_times": {"this_property": ["r²SCAN single point with independent-particle optics (10 atoms, 440 k-points, 220-point k-mesh for the optics, 99 bands, k·p interpolation between the k-points): 43 s on 16 vCPUs (AMD EPYC)."]}}